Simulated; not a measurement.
{"formula": "HfGeTe", "space_group": "P4/nmm", "property": "Seebeck coefficient against doping and temperature", "of": {"carriers": "electrons"}, "method": {"name": "Boltzmann equation at a constant relaxation time, on r²SCAN's bands with spin–orbit coupling and without rVV10", "program": "The DFT code and BoltzTraP2 26.3.1", "known_error": "In our tests on six undoped semimetals at 300 K, it had the wrong sign in four, and missed the measured coefficients by 9 to 177 μV/K. In later tests with the DFT code on ScAs and WSi₂, whose bands overlap by over 1 eV, it had the right signs, and missed their small coefficients by up to 7 μV/K. Our only test on a doped crystal whose bands overlap by over 0.1 eV in r²SCAN was Cu₃SbSe₄, which is really a semiconductor, and there it missed measured coefficients by up to 340 μV/K. Our checks add no k-points between the lines that a note describes, so a value can occasionally be off by several times what they show, above all where many bands cross near an edge, as in a supercell."}, "notes": ["Each mass is that of one parabolic band with as many electrons and the same conductivity or Seebeck coefficient. Those are of the electrons alone, and count the undoped crystal's own among them.", "The values without an axis are for grains of all orientations side by side.", "While one sign of carrier conducts, the coefficient depends on how the relaxation time changes with energy, and not on its length. The second set of values has scattering in proportion to the density of states, which in doped crystals missed measurements by more, nearly always falling short, and sometimes had the wrong sign. Among undoped semimetals it had the measured sign in CoSi, NbP, NbAs, TaAs and ScAs, but on r²SCAN's bands not in Fe₂VAl.", "The highest power factor is sought among the dopings of 10¹⁷ to 10²¹ per cm³ that give the coefficient the carriers' own sign, and leave the Fermi level within 0.5 eV of the overlap.", "Doping only moves the Fermi level in the static crystal's bands, which is crude at 10²¹ per cm³. Phonon drag and polarons are left out, and whether the crystal can be so doped or so heated isn't calculated."], "caution": "Some of these results are doubtful; see the notes after them.", "values": {"net_doping_per_cm3": [1e+18, 1e+19, 1e+20, 1e+21], "seebeck_coefficient_microvolt_per_K": {"300 K": [-3, -3, -3, 1], "600 K": [-5, -5, -4, 1], "900 K": [-1, -1, -1, 1]}, "seebeck_coefficient_with_scattering_by_density_of_states_microvolt_per_K": {"300 K": [4, 4, 5, 7], "600 K": [11, 11, 11, 13], "900 K": [17, 17, 17, 18]}, "seebeck_coefficient_by_axis_microvolt_per_K": {"a": {"300 K": [-3, -3, -2, 2], "600 K": [-4, -4, -3, 3], "900 K": [0, 0, 0, 3]}, "c": {"300 K": [-14, -14, -14, -10], "600 K": [-25, -25, -25, -20], "900 K": [-29, -29, -30, -28]}}, "conductivity_over_relaxation_time_1e18_per_ohm_m_s": {"300 K": [240, 240, 240, 240], "600 K": [240, 240, 240, 240], "900 K": [240, 240, 240, 240]}, "conductivity_over_relaxation_time_by_axis_1e18_per_ohm_m_s": {"a": {"300 K": [350, 350, 350, 350], "600 K": [340, 340, 340, 340], "900 K": [340, 340, 340, 340]}, "c": {"300 K": [30, 31, 31, 37], "600 K": [30, 30, 31, 37], "900 K": [31, 31, 31, 36]}}, "undoped_seebeck_coefficient_microvolt_per_K": {"300 K": -3, "600 K": -5, "900 K": -1}, "undoped_seebeck_coefficient_with_scattering_by_density_of_states_microvolt_per_K": {"300 K": 4, "600 K": 11, "900 K": 17}, "undoped_seebeck_coefficient_by_axis_microvolt_per_K": {"a": {"300 K": -3, "600 K": -4, "900 K": 0}, "c": {"300 K": -14, "600 K": -25, "900 K": -29}}, "undoped_conductivity_over_relaxation_time_1e18_per_ohm_m_s": {"300 K": 240, "600 K": 240, "900 K": 240}, "undoped_conductivity_over_relaxation_time_by_axis_1e18_per_ohm_m_s": {"a": {"300 K": 350, "600 K": 340, "900 K": 340}, "c": {"300 K": 30, "600 K": 30, "900 K": 31}}, "undoped_carriers_of_each_sign_per_cm3": {"300 K": 7e+20, "600 K": 7.4e+20, "900 K": 8e+20}, "fermi_level_above_the_conduction_band_bottom_eV": {"300 K": [0.24, 0.24, 0.25, 0.36], "600 K": [0.24, 0.24, 0.25, 0.35], "900 K": [0.23, 0.23, 0.24, 0.35]}, "conductivity_mass_in_electron_masses": {"300 K": [0.18, 0.18, 0.18, 0.26], "600 K": [0.2, 0.2, 0.2, 0.28], "900 K": [0.22, 0.22, 0.23, 0.29]}, "seebeck_mass_in_electron_masses": {"300 K": [0.7, 0.7, 0.67, 0.52], "600 K": [0.78, 0.78, 0.76, 0.62], "900 K": [0.8, 0.8, 0.79, 0.7]}, "highest_power_factor_over_relaxation_time_1e10_W_per_m_K2_s": {"300 K": null, "600 K": null, "900 K": null}, "doping_at_that_power_factor_per_cm3": {"300 K": null, "600 K": null, "900 K": null}, "seebeck_coefficient_at_that_power_factor_microvolt_per_K": {"300 K": null, "600 K": null, "900 K": null}, "overlap_of_these_bands_eV": 0.6}, "structure": {"origin_choice": 2, "cell": {"a": 3.721, "c": 9.908}, "sites": [["Hf", "2c", 0.25, 0.25, 0.214], ["Ge", "2a", 0.75, 0.25, 0], ["Te", "2c", 0.25, 0.25, 0.6526]], "relaxed_in": "r²SCAN+rVV10", "starting_structure": "a calculated one from the Materials Project"}, "ground_state": {"method": "r²SCAN+rVV10", "program": "dft", "energy_above_hull_meV_per_atom": 0, "magnetic_order": "none"}, "notes_on_the_results": {"notes": ["The undoped crystal's own electrons and holes change the coefficient by 10 μV/K or more up to 10²¹ per cm³ at 300 K, up to 10²¹ at 600 K and up to 10²¹ at 900 K, and the second set's often at heavier doping and lower temperature too. Those values, of which some even have their sign reversed, hang on the overlap, and on giving electrons and holes the same relaxation time. r²SCAN can close a real gap. HSE06 gives these bands no gap.", "The bands have an overlap of 0.60 eV, against an overlap of 0.69 eV without spin–orbit coupling. A narrow gap or an overlap can change much with the method, and these results with it.", "Within 0.3 eV of their bottom, the conduction bands have minima at a point near k = (0.48, 0, 0.5) (4 valleys), at a point near k = (0.4, 0, 0.5) (4 valleys, 0.02 eV higher) and at a point near k = (0.43, 0.05, 0.03) (8 valleys, 0.09 eV higher). Here k is in the reciprocal axes of the conventional cell. Valleys with a barrier of under 15 meV between them count as one. Where two bands cross, the interpolation can make the crossing look like a valley.", "The sums count the calculated bands' states within 1.2 eV of the band edges, with BoltzTraP2's limit on the Fermi function's argument (fd._FD_XMAX) set to 60. For the second set, our script finds the mean squared velocity at each energy in bins of 0.005 meV, on up to eight randomly shifted k-meshes.", "BoltzTraP2 interpolated the bands from 1,523 k-points that symmetry leaves distinct, and misses further points near the edges by about 3 meV. The crystal's lattice planes lie up to 9.9 Å apart, so each k-point near a band edge was put on a line of 12 across the zone, at right angles to those planes. As a check, the sums were repeated with lines of half as many, and with a Fourier series that is smoother from one line to the next, and on a coarser mesh of the interpolated bands, each time with other random shifts. That changes the given tables of Seebeck coefficients and conductivities by 2% or less, with a coefficient's size taken as at least 86 μV/K and at most 500. Any that it changes by over 5%, or doesn't give, is null, as is an axis's coefficient wherever its conductivity is. So is any mass or power factor that rests on one, or itself changes by over 10%, or whose best doping isn't settled.", "If the real crystal has a gap, even HSE06 may leave it too narrow or closed, since the structure was relaxed without one, which can move the bonds that set it.", "The undoped values hang on the overlap, and the coefficient above all on the assumption that electrons and holes have the same relaxation time. At 300, 600 and 900 K the two sets disagree even in its sign, so the bands alone don't settle it."]}, "run_times": {"this_property": ["r²SCAN single point, 2 runs (6 atoms): 7 s (72 k-points) and 16 s (845 k-points) on 4 vCPUs (AMD EPYC).", "r²SCAN single point with band energies, 3 runs (6 atoms, 324 k-points): from 10 s (bands at 32 k-points) to 15 s (bands at 164 k-points) on 4 vCPUs (AMD EPYC), summing to 36 s.", "r²SCAN single point with band energies (6 atoms, 324 k-points, bands at 495 k-points): 10 s on 16 vCPUs (AMD EPYC).", "r²SCAN+SOC single point with band energies, 4 runs (6 atoms, 384 k-points): from 13 s (bands at 40 k-points) to 37 s (bands at 258 k-points) on 16 vCPUs (AMD EPYC), summing to 1.7 min.", "r²SCAN+SOC single point with band energies, 4 runs (6 atoms, 384 k-points, bands at 220 k-points): 88 to 95 s each on 4 vCPUs (Intel Xeon), summing to 6.0 min.", "BoltzTraP2, band interpolation and Boltzmann transport, 4 runs (6 atoms, 7 bands): from 40 s to 1.9 min (both of those: 1,523 irreducible k-points) on 4 vCPUs (AMD EPYC), summing to 5.2 min.", "BoltzTraP2, band interpolation and search for valleys (6 atoms, 7 bands, 649 irreducible k-points): 20 s on 4 vCPUs (AMD EPYC).", "Together these used 80 vCPU-minutes."]}}